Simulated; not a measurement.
{"property": "capture of carriers at a defect's level", "host": "α-Al₂O₃", "formula": "Al2O3", "space_group": "R-3c", "defect": "N on a site of O next to a vacancy of Al", "symbol": "N_O–v_Al", "level": "(+2/+1)", "method": "Every value is calculated by DFT, and not measured, in our plane-wave PAW DFT code. Each is under its method's name: the screened hybrid HSE06; DD-r²SCAN, which is r²SCAN with a share of 1/ε∞ = 0.322 of unscreened exact exchange; the middle-range hybrid HISS; or plain r²SCAN, whose gap is too narrow. The cell has 190 sites, on r²SCAN's lattice, with one mean-value k-point and smooth cutoffs centred on 510 eV (HSE06 and HISS) and 540 eV (DD-r²SCAN and r²SCAN). Each charge's start came from a search of many sites, shapes and spins in r²SCAN and HSE06, on an earlier build. HSE06 relaxed those starts. To find two states that a downhill path joins, one charge's structure is then given the other charge and relaxed. Each method relaxed both states at those spins, and followed each along the line through the minima, with closed shells kept unpolarised. Lower electronic states were searched for at both minima's structures, and not at the other points. The points take a looser SCF tolerance than the default, which moved a test's energy by under 0.2 meV. Where the carrier leaves its orbital on the defect, the difference of the two curves is extended as a straight line. Levels have Kumagai and Oba's correction (Phys. Rev. B 89, 195205), and count from that method's own band edges. The ions beyond the cell are added, as a second vibration that a point charge displaces, to the relaxation energies, Huang–Rhys factors, light, barriers and cross-sections. Cross-sections follow Alkauskas, Yan and Van de Walle (Phys. Rev. B 90, 075202), on each method's anharmonic curves. All take HSE06's electron–phonon coupling with the bands within 26 meV of the edge, uncorrected for the cell's charge, and a point charge's Sommerfeld factor at HSE06's harmonic mean mass. That analysis is by our own code. There is no spin–orbit coupling, dispersion term, vibrational entropy or narrowing of the gap by vibrations.", "lab_check": {"result": "This kind missed most of the marks that were set before it was compared with measurements. Only its levels passed. The figures are HSE06's, mostly for Si, Ge and GaN, and no gate oxide or silicon nitride was checked.", "levels": "Passed in HSE06 and DD-r²SCAN, and missed in the other two. 55 of 57 were found, and missed by 0.13 eV on average (10% of the gap), and by up to 0.67. DD-r²SCAN's missed by 0.13, HISS's by 0.18 and r²SCAN's by 0.28. Differences within a host missed by 0.14 eV, which is 90% of their mean size, though those over 0.2 eV had the right sign in 93% of pairs. The only three in oxides (Ga₂O₃ and ZnO) were all about 0.4 eV too shallow (34 to 71% of their depth). HSE06's gaps of GaN and AlN are 8% too narrow, and the other hybrids' 5 to 16% too wide. Oxides' gaps may be further off.", "relaxation_energies": "Missed. 20 were too large by 0.17 eV on average (53% of the measured mean), as an offset and not a factor, and the other hybrids' were larger still. In GaN about 0.07 eV of that comes from how the measured ones are defined. Changes within a host were good to 28%, and those over 0.1 eV had the right sign in 96% of pairs. Ten phonon energies were 37% too low, largely as they leave out the ions beyond the cell.", "light": "Missed. All 16 energies were too low, by 0.45 eV on average (17%; DD-r²SCAN's missed by 12% and HISS's by 11%) and by up to 1.3 in ZnO, though changes over 0.2 eV within a host all had the right sign. Ten widths in GaN were within 11% on average, but their order was unreliable.", "cross_sections": "Missed badly. 30 of 44 got a value. The 16 that release under three times their relaxation energy were off by a median factor of 10, and by up to 10⁵. The other 14 were off by a median factor of about 6,000, and by up to 10¹⁰ or more, nearly all too low, as were all 7 at attractive centres.", "barriers": "Missed. The cross-sections' own had a value for only 11, which missed by 0.02 eV on average, or as much as their size. Of the 16 classical barriers on the curves, 8 were under 0.1 eV, and the rest were 0.12 to 2.3 eV. So a high barrier or a small cross-section here doesn't show that the real capture is slow."}, "known_error": "A random sample, of 69 levels of 25 defects, was repeated in HSE06 in a cell about twice as large, at one k-point. In gaps over 2 eV the levels moved by 0.3% of the gap on average, the relaxation energies by 1.5% of their mean and the barriers by 5% of theirs. In narrower gaps those were 1.3%, 7% and 27%, the last mostly in a few cases. Cross-sections typically moved under twofold, but at worst by over 10⁵ (in Ge). By the later, fuller set of those repeats, about one in nine distances between the minima, and one in seven Huang–Rhys factors, moved by 10% or more. Searching 26 crossings in all coordinates changed their barriers by about 20% of their mean, and lowered 5 by over 0.1 eV. In a small cell, VASP's HSE06 repeated 172 sums of the two relaxation energies to 0.3% of their mean in the wider gaps, and to 0.5% in the narrower. In one more it ended in another electronic state, and was 55% higher. A barrier that rests on an extended curve is rough. Searching 61 defects again, with three times the random moves, found a lower state at 7 of their 183 stable charges (4%).", "definitions": "Q is the mass-weighted distance along the straight line from the higher charge's minimum (x = 0) to the lower's (x = 1). A charge's relaxation energy is its energy at the other's structure above its own minimum. Its phonon energy is from the cell's curvature along Q about that minimum, and its Huang–Rhys factor counts the phonons in its relaxation. A barrier on the curves is the least classical energy at which the two states meet, with the carrier at its band's edge. Tunnelling or a crossing off the line can make a real activation energy far lower, and a repulsive centre's field adds to it. Marcus's is (released − λ)²/4λ, for the mean relaxation energy λ, where the two are within twofold. A capture is inverted if it releases more than the final charge's relaxation energy. Light's energies are vertical ones, between the level and that band's edge. They're given where they lie in the gap and both charges keep the carrier on the defect, and don't show that it glows. A width is at half height, for a Gaussian. It takes one vibration along the line for all those in the cell, and so is narrower than they would give wherever soft and stiff ones both take part. A cross-section is for direct capture by many phonons alone, into one final structure, and is the coefficient over √(3kT/m), with the density-of-states mass. It leaves out capture through excited or hydrogen-like states, other vibrations, Auger capture and light, so a real one can be far larger. The carrier is taken to be in its band, though many oxides trap holes by themselves. A host's atom between the sites, with an empty site beside it, has sometimes just swung aside by about 1 Å, with its bonds whole. A small v is a vacancy.", "notes_with_values_in_HSE06_unless_they_name_another_method": ["Some of these results are doubtful; see the notes after them."], "band_gap_eV": {"HSE06": 8.11, "DD-r²SCAN": 10.15, "HISS": 9.45, "r²SCAN": 7.15}, "level_above_valence_band_eV": {"HSE06": 1.55, "DD-r²SCAN": 2.32, "HISS": 2.0, "r²SCAN": 0.8}, "distance_between_the_minima_u½Å": {"HSE06": 2.97, "DD-r²SCAN": 2.48, "HISS": 2.4, "r²SCAN": 5.33}, "longest_move_of_an_atom_Å": {"HSE06": 0.55, "DD-r²SCAN": 0.42, "HISS": 0.4, "r²SCAN": 1.12}, "part_of_each_relaxation_energy_from_ions_beyond_the_cell_eV": 0.39, "states": [{"charge": 2, "net_spin_μB": 0, "structure_in_HSE06": "One N lies 0.95 Å from a 6-fold site of Al, with 2 O at 1.19 to 1.35 Å. A 4-fold site of O is empty, 1.46 Å from the N. Of the host's other atoms, these have drawn apart: Al–O from 1.86 to 2.67 Å and O–Al from 1.97 to 2.61 Å.", "relaxation_energy_eV": {"HSE06": 1.63, "DD-r²SCAN": 1.9, "HISS": 1.91, "r²SCAN": 1.34}, "phonon_energy_meV": {"HSE06": 36, "DD-r²SCAN": 48, "HISS": 49, "r²SCAN": 30}, "Huang_Rhys_factor": {"HSE06": 38.0, "DD-r²SCAN": 35.0, "HISS": 35.0, "r²SCAN": 35.0}}, {"charge": 1, "net_spin_μB": 1, "structure_in_HSE06": "One N lies 0.91 Å from a 6-fold site of Al, with 2 O at 1.36 to 1.41 Å. A 4-fold site of O is empty, 1.54 Å from the N.", "relaxation_energy_eV": {"HSE06": 2.1, "DD-r²SCAN": 2.14, "HISS": 2.11, "r²SCAN": 2.17}, "phonon_energy_meV": {"HSE06": 47, "DD-r²SCAN": 52, "HISS": 53, "r²SCAN": 42}, "Huang_Rhys_factor": {"HSE06": 40.0, "DD-r²SCAN": 37.0, "HISS": 36.0, "r²SCAN": 46.0}}], "electron_capture": {"reaction": "N_O–v_Al(+2) + e⁻ → N_O–v_Al(+1)", "centre": "attractive", "energy_released_eV": {"HSE06": 6.57, "DD-r²SCAN": 7.83, "HISS": 7.45, "r²SCAN": 6.35}, "barrier_on_the_curves_eV": {"HSE06": "over 2.5", "DD-r²SCAN": "over 2.5", "HISS": "over 2.5", "r²SCAN": "not found, as the level stops moving"}, "Marcus's_barrier_eV": {"HSE06": "over 2.5", "DD-r²SCAN": "over 2.5", "HISS": "over 2.5", "r²SCAN": "over 2.5"}, "emitted_light_eV": {"HSE06": 4.46, "DD-r²SCAN": 5.69, "HISS": 5.33, "r²SCAN": 4.18}, "its_width_at_0_K_eV": {"HSE06": 0.74, "DD-r²SCAN": 0.82, "HISS": 0.82, "r²SCAN": 0.54}, "absorbed_light_that_frees_the_carrier_eV": {"DD-r²SCAN": 9.72, "HISS": 9.36}, "doubts_on_the_cross_section": "In HSE06 the capture releases over three times its relaxation energy, where one vibration gives far too little, and other routes usually take over. An attractive centre often captures much faster through its hydrogen-like states.", "direct_multiphonon_cross_section_at_300_K_cm²": {"HSE06": "under 1e-24", "DD-r²SCAN": "under 1e-24", "HISS": "under 1e-24"}, "in_HSE06": {"coupling_eV_per_u½Å": 0.0029, "coupling_taken_at": "N_O–v_Al(+1)", "Sommerfeld_factor_at_300_K": 20.0}}, "hole_capture": {"reaction": "N_O–v_Al(+1) + h⁺ → N_O–v_Al(+2)", "centre": "repulsive", "energy_released_eV": {"HSE06": 1.55, "DD-r²SCAN": 2.32, "HISS": 2.0, "r²SCAN": 0.8}, "barrier_on_the_curves_eV": {"HSE06": 0.0, "DD-r²SCAN": 0.04, "HISS": 0.0}, "Marcus's_barrier_eV": {"HSE06": 0.01, "DD-r²SCAN": 0.01, "HISS": 0.0, "r²SCAN": 0.13}, "emitted_light_eV": {"DD-r²SCAN": 0.43, "HISS": 0.08}, "absorbed_light_that_frees_the_carrier_eV": {"HSE06": 3.65, "DD-r²SCAN": 4.46, "HISS": 4.11, "r²SCAN": 2.97}, "direct_multiphonon_cross_section_at_300_K_cm²": {"HSE06": 8.8e-18, "DD-r²SCAN": 2.6e-18, "HISS": 5.1e-18}, "its_range_among_the_hybrids_in_decades": 0.5, "in_HSE06": {"coupling_eV_per_u½Å": 0.017, "coupling_taken_at": "N_O–v_Al(+2)", "Sommerfeld_factor_at_300_K": 0.0013, "coefficient_at_300_K_cm³_per_s": 7e-11, "cross_section_cm²": {"150 K": 1.3e-18, "450 K": 2e-17}, "its_activation_energy_near_300_K_eV": 0.06}}, "agreement_between_methods": {"the_level_lies": {"in the gap's lower half": "HSE06, DD-r²SCAN, HISS and r²SCAN"}, "the_lower_barrier_on_the_curves_is": {"the hole's": "HSE06, DD-r²SCAN and HISS"}, "the_electron's_capture_is": {"inverted": "HSE06, DD-r²SCAN, HISS and r²SCAN"}, "the_hole's_capture_is": {"not inverted": "HSE06 and r²SCAN", "inverted": "DD-r²SCAN and HISS"}, "range_of_λ_among_the_hybrids_as_percent_of_its_mean": 8}, "atoms_in_HSE06": {"orbital_that_takes_the_carrier": "By Löwdin's projections at x = 0.4 and one k-point, which can make like atoms differ, it has 51% on N1 (mostly p), 23% on O1 (mostly p) and 9% on O2 (mostly p), and 0% on the half of the atoms that is furthest from the defect.", "bonds_and_near_distances_that_change_most_Å_from_+2_to_+1": ["O1–Al5 2.609 → 2.119", "Al6–O1 2.665 → 2.225", "Al4–O1 2.292 → 1.955", "O1–N1 1.189 → 1.356", "Al4–N1 2.515 → 2.390", "O5–Al6 1.805 → 1.895"], "columns": "atom | place at x = 0, in Å from the defect's middle | move to x = 1, in Å | moments at x = 0 and 1, in μB | Bader charges likewise", "nearest_atoms": ["N1 | -0.08 -0.59 -0.43 | 0.01 -0.21 0.20 | 0.00 0.64 | 0.56 0.27", "O1 | 0.10 -1.61 0.15 | -0.30 -0.44 0.12 | 0.00 0.12 | -0.61 -1.01", "O2 | -0.76 -0.84 -1.56 | 0.07 -0.06 0.08 | 0.00 0.09 | -0.99 -1.08", "Al1 | 0.88 1.95 1.85 | 0.00 0.00 0.00 | 0.00 0.00 | 2.57 2.57", "Al2 | 0.92 1.86 -1.05 | 0.02 0.00 0.00 | 0.00 0.00 | 2.58 2.58", "Al3 | -1.80 0.45 1.42 | 0.02 -0.02 -0.04 | 0.00 0.02 | 2.57 2.57", "O3 | 0.09 2.98 0.44 | 0.01 0.01 0.00 | 0.00 0.00 | -1.72 -1.72", "Al4 | -1.76 -2.39 -0.93 | 0.04 -0.01 0.02 | 0.00 0.01 | 2.58 2.58", "O4 | 2.60 -1.05 0.46 | -0.02 0.00 0.01 | 0.00 0.01 | -1.69 -1.69", "Al5 | -1.71 -2.30 1.90 | 0.05 0.03 -0.10 | 0.00 0.01 | 2.58 2.58", "Al6 | 0.96 -3.80 1.40 | -0.07 0.12 -0.08 | 0.00 0.01 | 2.58 2.59", "O5 | 1.55 -4.97 2.65 | -0.01 0.06 -0.04 | 0.00 0.00 | -1.73 -1.73"]}, "curves_in_HSE06": {"columns": "x | Q in u½Å | the cell's energy in eV above its own minimum, of N_O–v_Al(+2) | of N_O–v_Al(+1). Brackets mark a point that the curve leaves out, as one charge's electrons are changing their state there or before it, and a dash one that wasn't obtained.", "points": ["-1.45 | -4.31 | 2.638 | 7.022", "-1.06 | -3.15 | 1.400 | 5.405", "-0.68 | -2.01 | 0.586 | 3.968", "-0.32 | -0.95 | 0.136 | 2.718", "0.00 | 0.00 | 0.000 | 1.708", "0.20 | 0.59 | 0.054 | 1.157", "0.40 | 1.19 | 0.217 | 0.690", "0.60 | 1.78 | 0.477 | 0.325", "0.80 | 2.37 | 0.819 | 0.086", "1.00 | 2.97 | 1.238 | 0.000", "1.26 | 3.74 | 1.923 | 0.165", "1.49 | 4.41 | 2.705 | 0.622", "1.71 | 5.09 | 3.711 | 1.417", "1.95 | 5.78 | (5.024) | 2.609"]}, "host_crystal": {"primitive_cell_Å": ["-4.7596 0.0000 0.0000", "2.3798 -4.1219 0.0000", "-2.3798 1.3740 4.3321"], "supercell_matrix": [[-2, -3, -1], [0, 2, -1], [3, 0, -1]], "nearest_image_Å": 12.7, "means_over_directions_in_r²SCAN": {"optical_permittivity": 3.1, "static_permittivity": 10.1, "mean_longitudinal_optical_phonon_meV": 108}, "masses_of_one_band_and_valley_in_HSE06": {"electron": {"density_of_states": 0.38, "harmonic_mean": 0.38}, "hole": {"density_of_states": 2.1, "harmonic_mean": 0.9}}}, "notes_on_the_results": {"notes_with_values_in_HSE06_unless_they_name_another_method": ["The search for starts, in HSE06 or r²SCAN, met a state well under its own lowest N_O–v_Al(+2), at this charge or another, in which the host had rearranged further or another defect had formed. That state wasn't taken as a start.", "At the other charge's structure N_O–v_Al(+2) has a lower electronic state than the one whose values are given: by 0.06 eV in HSE06 (net spin 0 μB), 0.13 eV in DD-r²SCAN (net spin 0 μB) and 0.13 eV in r²SCAN (net spin 0 μB).", "This N_O–v_Al(+1) lies 0.76 eV above the lowest that was found at that charge, and so is metastable. The level between the two charges' lowest states is at 0.79 eV from the valence band's edge.", "The search for starts, in HSE06 or r²SCAN, met a state well under its own lowest N_O–v_Al(+1), at this charge or another, in which the host had rearranged further or another defect had formed. That state wasn't taken as a start.", "In N_O–v_Al(+1) an atom has taken another's site.", "In r²SCAN an atom ended over 0.25 Å from its start, so the values are for another structure than HSE06's.", "In r²SCAN the level stops moving along the line before it reaches the conduction band. An excited state, which an extended curve may follow, or other motions could still take it there, so this doesn't show that electrons are captured slowly.", "In r²SCAN an atom moves by over 0.6 Å, so one straight vibration describes the change only roughly."]}, "run_times": ["HSE06 relaxation and search for lower electronic states in our DFT code, 3 runs (189 atoms): 22 to 37 s each on one H100.", "HSE06 in our DFT code: both charges' relaxations, the points of both curves, and the searches for lower electronic states (189 atoms): 188 s on one H100.", "HSE06 relaxation of the perfect supercell, and band edges in the primitive cell, in our DFT code (190 atoms): 22 s on one H200.", "HSE06 electron–phonon couplings with the band edges in our DFT code (189 atoms): 114 s on one H100.", "DD-r²SCAN in our DFT code: both charges' relaxations, the points of both curves, and the searches for lower electronic states (189 atoms): 208 s on one H100.", "DD-r²SCAN relaxation of the perfect supercell, and band edges in the primitive cell, in our DFT code (190 atoms): 14 s on one H200.", "HISS in our DFT code: both charges' relaxations, the points of both curves, and the searches for lower electronic states (189 atoms): 243 s on one H100.", "HISS relaxation of the perfect supercell, and band edges in the primitive cell, in our DFT code (190 atoms): 28 s on one H200.", "r²SCAN in our DFT code: both charges' relaxations, the points of both curves, and the searches for lower electronic states (189 atoms): 1,368 s on 32 vCPUs (Intel Xeon Platinum 8375C).", "r²SCAN relaxation of the perfect supercell, and band edges in the primitive cell, in our DFT code (190 atoms): 12 s on 32 vCPUs (AMD EPYC)."]}